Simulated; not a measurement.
{"formula": "Ba3InS4Cl", "space_group": "I4/mcm", "property": "relaxed structure and ground state", "method": {"name": "r²SCAN", "program": "ABINIT 10.8.3", "in_general": "The crystal is relaxed with density functional theory in ABINIT, a plane-wave PAW code, using r²SCAN, a meta-GGA functional, with spin. DFT starts from a learned potential's guess (PET-MAD or PET-OMat) where that lies near the starting structure, and from the starting structure too where the guess goes far. A few collinear magnetic orders are tried wherever a moment survives, and the relaxation keeps the starting symmetry unless such an order lowers it. All this is at 0 K, for perfectly ordered crystals, without zero-point energy, spin–orbit coupling, a Hubbard U or long-range dispersion forces. ABINIT's PAW files are the JTH set, which was made with PBE."}, "values": {"volume_Å3_per_atom": 28.76, "density_g_per_cm3": 4.43, "formation_energy_eV_per_atom": -2.088, "band_gap_eV": 3.27, "least_direct_gap_eV": 3.35, "magnetic_order": "none"}, "structure": {"cell": {"a": 8.442, "c": 14.525}, "sites": [["Ba", "4a", 0, 0, 0.25], ["Ba", "8h", 0.1545, 0.6545, 0], ["In", "4b", 0, 0.5, 0.25], ["S", "16l", 0.1577, 0.6577, 0.3574], ["Cl", "4c", 0, 0, 0]], "relaxed_in": "r²SCAN", "starting_structure": "a measured one from the Crystallography Open Database", "before_relaxation": {"space_group": "I4/mcm", "cell": {"a": 8.361, "c": 14.381}, "sites": [["Ba", "4a", 0, 0, 0.25], ["Ba", "8h", 0.1543, 0.6543, 0], ["In", "4b", 0, 0.5, 0.25], ["S", "16l", 0.1579, 0.6579, 0.3578], ["Cl", "4c", 0, 0, 0]]}}, "measured": ["Measured at an unlisted temperature: a = 8.361 Å and c = 14.381 Å (Pan et al., Journal of Solid State Chemistry, 2014; COD 1562238). The relaxed volume is 3.0% larger. In the measured cell, the relaxed fractional coordinates put every atom within 0.01 Å of its measured place."], "notes_on_the_results": {"notes": ["Relaxed Ba₃InS₄Cl: space group I4/mcm, 18 atoms in the primitive cell, 28.76 Å³ per atom, 4.43 g/cm³", "Neighbours: Ba1 has 8 S at 3.54 Å and 2 Cl at 3.63 Å. Ba2 has 6 S (2 at 3.05 and 4 at 3.35 Å) and 2 Cl at 3.20 Å. In has 4 S at 2.45 Å [InS₄ tetrahedron, angles 101 to 114°]. S has 1 In at 2.45 Å and 5 Ba (1 at 3.05, 2 at 3.35 and 2 at 3.54 Å). Cl has 6 Ba (4 at 3.20 and 2 at 3.63 Å). The shortest Ba–Ba distance is 3.69 Å.", "Formation energy: −2.088 eV per atom, from bcc Ba (space group Im-3m), fcc In (space group Fm-3m), orthorhombic S₈ (space group Fddd) and Cl₂ molecules.", "Magnetism: no moments survive from a start with parallel spins.", "Band gap (r²SCAN): 3.27 eV, indirect, from Γ to the zone-boundary point k = (0, 0, 1). The least direct gap is 3.35 eV, at the zone-boundary point k = (0, 0, 1). Here k is in the reciprocal axes of the conventional cell."]}, "run_times": {"this_calculation": ["ABINIT, r²SCAN single point, 2 runs (18 atoms): 6.3 min (36 k-points) and 9.2 min (16 k-points, spin-polarised, light settings) on 16 vCPUs (AMD EPYC).", "The learned potential PET-OMat, finite-difference Hessian to precondition DFT's relaxation (18 atoms): 15 s on 4 vCPUs (AMD EPYC).", "ABINIT, r²SCAN relaxation (18 atoms, 16 k-points, 3 steps): 12 min on 16 vCPUs (AMD EPYC).", "ABINIT, r²SCAN single point with band energies (18 atoms, 16 k-points, bands at 62 k-points): 16 min on 16 vCPUs (AMD EPYC).", "Together these used 12 vCPU-hours."]}}